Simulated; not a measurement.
{"formula": "Li2PbOsCl8", "space_group": "P-1", "property": "Bader charges", "method": {"name": "r²SCAN+rVV10, with Bader's analysis of the density", "program": "our DFT code", "known_error": "In our tests on over 100 crystals, our DFT code's and VASP's mean charges of an element differed by 0.01 e in the median, and by about 0.3 e at most, in perchlorates, where our DFT code's match a calculation with all the electrons."}, "notes": ["Sites are numbered by element in the order of the structure's list, and are given only where an element's atoms differ by 0.05 e or more.", "A Bader charge is not an oxidation state: in a salt it's usually smaller, and in an alloy it also counts how the atoms share the space.", "Our own script averages the atoms' charges, and gives any maximum of the density on a bond between two like atoms of a non-metal or metalloid to those atoms.", "The values leave out spin–orbit coupling.", "The remaining notes are on the crystal's structure and ground state.", "Without a U, the gap in r²SCAN+rVV10 of a compound with moments on an open d shell can be several times too narrow.", "The magnetic orders were compared without spin–orbit coupling, which is strong on Os, and can change which is lowest.", "r²SCAN+rVV10 can choose the wrong magnetic order, or give one to a crystal that really has none."], "structure": {"cell": {"a": 6.13, "b": 6.35, "c": 8.103, "alpha": 67.67, "beta": 89.1, "gamma": 79.63}, "sites": [["Li", "2i", 0.4672, 0.3233, 0.1927], ["Pb", "1a", 0, 0, 0], ["Os", "1b", 0, 0, 0.5], ["Cl", "2i", 0.0778, 0.2693, 0.2188], ["Cl", "2i", 0.142, 0.2122, 0.6405], ["Cl", "2i", 0.3457, 0.7739, 0.5209], ["Cl", "2i", 0.4343, 0.7258, 0.0723]], "relaxed_in": "r²SCAN+rVV10", "starting_structure": "a calculated one from the Alexandria database"}, "values": {"mean_charges_e": {"Li": 0.9, "Pb": 1.36, "Os": 1.52, "Cl": -0.59}, "charges_of_unlike_sites_e": {"Cl1": -0.57, "Cl2": -0.48, "Cl3": -0.5, "Cl4": -0.79}, "mean_basin_volumes_Å3": {"Li": 3.8, "Pb": 24.6, "Os": 13.8, "Cl": 30.1}}, "ground_state": {"method": "r²SCAN+rVV10", "program": "our DFT code", "energy_above_hull_meV_per_atom": 56, "magnetic_order": "antiferromagnetic"}, "run_times": {"this_property": ["Our DFT code, r²SCAN+rVV10 single point with Bader charges (24 atoms, 72 k-points, spin-polarised): 90 s on 16 vCPUs (Intel Xeon)."]}}